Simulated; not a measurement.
{"formula": "TaSeS", "space_group": "R3m", "property": "orbital make-up of the electronic states", "method": {"name": "r²SCAN+rVV10, with Löwdin's projections of the states", "program": "our DFT code", "known_error": "In our tests on 61 crystals, our DFT code and VASP agreed within 0.05 eV on a centre and 1 point on a share nine times in ten, but another choice of orbitals often changes a share by 10 to 60% of itself, and typically moves a centre by 0.1 eV, or by 0.3 for an early metal's d and 0.7 for a metal's p."}, "notes": ["Our DFT code projects the states on free atoms' orbitals, made orthogonal by Löwdin's method, and our own script averages over energy, so counts and shares are approximate.", "A shell's centre is the mean energy of the middle 80% of its filled states, over all its element's atoms, and its marks are the means around their 10% and 90% points. Its count includes its share of the bonds, so a formally empty shell has one too.", "Energies are from the Fermi level, and states are counted down to −17 eV. A shell may have gaps between its marks, so its centre is a mean and needn't be a level. Weight in a distant band can pull a mark far out, and the centre too.", "Densities of states are of both spins, and are converged to about 5%, except beside narrow peaks and in dips. Those at the Fermi level are averaged over about 0.1 eV, so beside a steep edge they take in its tail.", "The rest of the states lies in shells that aren't named, such as most elements' outer s, or in no orbital, as between the atoms. Most metals' empty p shells aren't projected on, so their neighbours' counts and shares take in part of that weight.", "These states are calculated without spin–orbit coupling, which would split Se 4p and Ta 5d.", "The remaining notes are on the crystal's structure and ground state.", "The magnetic orders were compared without spin–orbit coupling, which is strong on Ta, and can change which is lowest."], "caution": "The crystal's structure or ground state is in some doubt; see the notes after the results.", "structure": {"cell": {"a": 3.39, "c": 19.016}, "sites": [["Ta", "3a", 0, 0, 0], ["Se", "3a", 0, 0, 0.2435], ["S", "3a", 0, 0, 0.4126]], "relaxed_in": "r²SCAN+rVV10", "starting_structure": "a calculated one from the Open Quantum Materials Database"}, "values": {"filled_shells": {"Ta 5d": {"electrons_per_atom": 3.8, "centre_eV": null, "lower_mark_eV": null, "upper_mark_eV": -0.5}, "Se 4p": {"electrons_per_atom": 4.3, "centre_eV": -3.03, "lower_mark_eV": -5.4, "upper_mark_eV": -1.3}, "S 3p": {"electrons_per_atom": 4.4, "centre_eV": -3.57, "lower_mark_eV": -5.6, "upper_mark_eV": -1.5}}, "states_at_the_fermi_level_per_eV_per_atom": 0.53, "mean_states_per_eV_per_atom_in_ranges_from_the_fermi_level": {"−1.5 to 0 eV": 0.42, "−0.3 to 0 eV": 0.34, "0 to 0.3 eV": 0.54, "0 to 1.5 eV": 0.22}, "shares_at_the_fermi_level_percent": {"Ta 5d": 73, "S 3p": 12, "Se 4p": 8, "the rest": 7}, "states_at_the_fermi_level_per_eV_per_atom_of_its_element": {"Ta 5d": 1.16, "Se 4p": 0.13, "S 3p": 0.2}}, "ground_state": {"method": "r²SCAN+rVV10", "program": "our DFT code", "energy_above_hull_meV_per_atom": 7, "magnetic_order": "ferromagnetic", "kind_of_order_is_decided_in_this_method": false}, "notes_on_the_results": {"notes": ["Part of Ta 5d lies far down, among the s bands, which pull its lower mark down to −9.4 eV, and can pull its centre too, which comes out at −3.26 eV, so neither is given as a value.", "Within 1.5 eV of the Fermi level the density of states, per eV and atom and averaged over about 0.1 eV, is highest (1.07) at the lower end of that range. Within 1.5 eV of the Fermi level it is lowest (0.017) at the upper end of that range.", "The remaining notes are on the crystal's structure and ground state.", "Another structure of this formula, one from our own calculations in space group Pmma, lies 5 meV per atom below the crystal.", "The magnetic order is undecided, since the lowest states are too close to rank with confidence. DFT often gives a metal weak moments that the real one lacks, so this one's may not be real."]}, "run_times": {"this_property": ["Our DFT code, r²SCAN+rVV10 single point with density of states (3 atoms, 12×12×12 k-mesh, 23×23×23 k-mesh for the density of states, spin-polarised): 56 s on 16 vCPUs (AMD EPYC)."]}}